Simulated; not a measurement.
{"material": "amorphous Ta₀.₇Mg₀.₃O₂.₀₅ on monolayer WSe₂", "family": "amorphous insulators on monolayer channels", "design": {"channel": "WSe2", "host": "Ta", "guest": "Mg", "share": 0.3, "nitrogen": 0}, "what": "one cell of amorphous Ta₀.₇Mg₀.₃O₂.₀₅", "formula": "Mg10Ta24O70", "method": "Quenched from the melt with the learned potential PET-MAD, which also gave the vibrations, and relaxed with its cell in r²SCAN (our DFT code). The gap with vibrations is from one snapshot, so its difference from the gap at rest is noisy. A gap is at Γ. It passes over one filled level for every 20 anions, and up to as many empty ones that are spread over fewer than ten atoms. The optical permittivity is from r²SCAN in VASP.", "check_against_measurements": {"summary": "This method failed its check, against 20 barriers for holes by photoemission on MoS₂ and WS₂ of one or more layers. A change of insulator was 1.31 eV off (root mean square), where 0.5 was allowed and predicting no change gives 1.28. The values were 1.0 eV off, and the worst, one each of TiO₂ and ZnO, 2.5 eV. Three changes of channel on silica were 0.95 eV off, against 0.57. Six conduction edges by internal photoemission were from 0.4 eV too low to 1.4 eV too high. These figures are from before hydrogen was tethered to the anions in the melt. The channel's gap, which the barrier for electrons subtracts, is unchecked, as are the density, the permittivity and the bonds.", "properties": {}}, "caveats": ["By our own rule, a cell is partly crystallised if its cations' strongest Bragg peak is over half a perfect crystal's. Glassy ones have 0.15 to 0.4 of it, and some lie between.", "The hybrid's gaps of these glasses can miss those of real films by about 2 eV either way. Silica's is 9.9 eV against a measured 8.9 (Afanas'ev and Stesmans, 2000)."], "quench_ps": 14.7, "partly_crystallised": false, "density_g_cm3": 6.637, "optical_permittivity_zz": 3.703, "gap_ev": {"r2scan": 4.152, "hse06": 5.238, "dielectric_dependent_pbe0": 6.198, "dielectric_dependent_pbe0_with_vibrations": 5.915}, "cations": {"Mg": {"anions_around": 5.1, "median_bond_angstrom": 2.053}, "Ta": {"anions_around": 5.583, "median_bond_angstrom": 1.966}}, "largest_force_left_ev_angstrom": 0.047, "structure_from_learned_potential": {"lattice_angstrom": [[11.316, 0.0, 0.0], [0.0, 11.316, 0.0], [0.0, 0.0, 11.316]], "sites_fractional": [["O", 0.2224, 0.2617, 0.0689], ["Mg", 0.8388, 0.7671, 0.0321], ["Ta", 0.1876, 0.3547, 0.4282], ["Ta", 0.6857, 0.5484, 0.0066], ["O", 0.4452, 0.334, 0.168], ["O", 0.7266, 0.8263, 0.5717], ["O", 0.3575, 0.1081, 0.9349], ["Ta", 0.6023, 0.373, 0.2143], ["Mg", 0.7752, 0.573, 0.6942], ["Ta", 0.027, 0.6932, 0.7774], ["O", 0.2675, 0.559, 0.9506], ["O", 0.0595, 0.7631, 0.4318], ["Ta", 0.2428, 0.1312, 0.6028], ["Ta", 0.6241, 0.4975, 0.4971], ["O", 0.4038, 0.3531, 0.9076], ["O", 0.4325, 0.875, 0.8849], ["O", 0.2669, 0.4976, 0.4628], ["O", 0.8613, 0.2514, 0.4581], ["Ta", 0.5764, 0.768, 0.5455], ["O", 0.9363, 0.3622, 0.2382], ["Ta", 0.3352, 0.8382, 0.7484], ["Mg", 0.9678, 0.2156, 0.6085], ["O", 0.6356, 0.6485, 0.3987], ["O", 0.5203, 0.8676, 0.4161], ["O", 0.6236, 0.0895, 0.8473], ["O", 0.5209, 0.3907, 0.3985], ["O", 0.3282, 0.5653, 0.2193], ["O", 0.8137, 0.2577, 0.8564], ["O", 0.3721, 0.9775, 0.2042], ["Ta", 0.524, 0.9168, 0.2561], ["O", 0.3252, 0.2517, 0.46], ["O", 0.0015, 0.881, 0.664], ["Ta", 0.851, 0.9369, 0.6239], ["O", 0.4871, 0.8432, 0.6583], ["O", 0.6657, 0.3805, 0.057], ["O", 0.9332, 0.8886, 0.1188], ["O", 0.139, 0.6126, 0.6344], ["Ta", 0.8831, 0.3969, 0.3905], ["O", 0.5287, 0.7622, 0.2042], ["O", 0.2816, 0.9882, 0.7123], ["O", 0.6124, 0.5521, 0.1786], ["O", 0.0352, 0.4413, 0.457], ["Ta", 0.7998, 0.087, 0.8471], ["O", 0.5916, 0.1604, 0.4898], ["O", 0.8054, 0.7806, 0.2613], ["O", 0.1765, 0.7971, 0.8057], ["Mg", 0.0035, 0.6162, 0.5101], ["O", 0.8221, 0.5919, 0.1068], ["O", 0.6736, 0.716, 0.9901], ["Mg", 0.7388, 0.1199, 0.3998], ["O", 0.5669, 0.9363, 0.0646], ["O", 0.5247, 0.5616, 0.9271], ["Ta", 0.4841, 0.2675, 0.5333], ["O", 0.9608, 0.362, 0.7013], ["O", 0.1521, 0.9695, 0.0478], ["O", 0.3939, 0.1893, 0.657], ["O", 0.3209, 0.7635, 0.0717], ["O", 0.1219, 0.7356, 0.1703], ["O", 0.1691, 0.3204, 0.2753], ["Ta", 0.9182, 0.3944, 0.8499], ["O", 0.8097, 0.0716, 0.0228], ["O", 0.8897, 0.5868, 0.3651], ["O", 0.9142, 0.6595, 0.6572], ["O", 0.7205, 0.4472, 0.3372], ["O", 0.232, 0.0088, 0.4906], ["Ta", 0.2219, 0.6118, 0.112], ["Ta", 0.1993, 0.8512, 0.4367], ["Ta", 0.0686, 0.3228, 0.1301], ["Ta", 0.9849, 0.027, 0.0524], ["O", 0.7759, 0.9318, 0.7836], ["O", 0.3728, 0.6616, 0.7531], ["Mg", 0.5059, 0.7664, 0.0242], ["Ta", 0.3852, 0.5132, 0.8508], ["O", 0.6246, 0.6183, 0.6279], ["Mg", 0.4361, 0.6593, 0.3187], ["O", 0.8499, 0.0041, 0.4757], ["Mg", 0.9824, 0.8145, 0.2745], ["O", 0.1085, 0.4895, 0.1192], ["O", 0.8613, 0.1034, 0.6844], ["O", 0.6856, 0.2376, 0.252], ["Mg", 0.6825, 0.1111, 0.1323], ["O", 0.3041, 0.7886, 0.3275], ["O", 0.6569, 0.0114, 0.2717], ["Ta", 0.3812, 0.25, 0.0324], ["O", 0.5287, 0.1555, 0.0588], ["O", 0.276, 0.7816, 0.5769], ["O", 0.0093, 0.3275, 0.9731], ["O", 0.3343, 0.4576, 0.6959], ["O", 0.0116, 0.1571, 0.1491], ["O", 0.1182, 0.2327, 0.5202], ["Ta", 0.2994, 0.5942, 0.5983], ["O", 0.0186, 0.5434, 0.849], ["O", 0.1164, 0.1324, 0.7061], ["O", 0.7778, 0.5056, 0.8619], ["Ta", 0.759, 0.6294, 0.2701], ["Ta", 0.5041, 0.0279, 0.9404], ["Mg", 0.1008, 0.973, 0.7782], ["O", 0.444, 0.6341, 0.4999], ["O", 0.9774, 0.0394, 0.8856], ["O", 0.9394, 0.7632, 0.8918], ["O", 0.1284, 0.9299, 0.2902], ["O", 0.7804, 0.4687, 0.5449], ["O", 0.5607, 0.39, 0.6178], ["Ta", 0.2343, 0.882, 0.163]]}, "structure_after_r2scan": {"lattice_angstrom": [[10.991, 0.124, 0.076], [0.124, 11.58, -0.231], [0.076, -0.231, 11.223]], "sites_fractional": [["O", 0.2233, 0.2707, 0.059], ["Mg", 0.846, 0.7685, 0.0626], ["Ta", 0.1921, 0.3473, 0.4289], ["Ta", 0.6839, 0.5534, 0.0089], ["O", 0.4495, 0.3362, 0.1602], ["O", 0.7411, 0.8324, 0.5512], ["O", 0.3576, 0.111, 0.9251], ["Ta", 0.6121, 0.3678, 0.2019], ["Mg", 0.777, 0.5737, 0.6971], ["Ta", 0.0288, 0.6807, 0.7962], ["O", 0.2541, 0.5626, 0.9462], ["O", 0.0281, 0.7722, 0.4404], ["Ta", 0.2521, 0.1329, 0.6024], ["Ta", 0.6135, 0.5026, 0.4928], ["O", 0.4119, 0.3602, 0.9011], ["O", 0.428, 0.8696, 0.8895], ["O", 0.2688, 0.4896, 0.4632], ["O", 0.865, 0.2482, 0.4561], ["Ta", 0.5901, 0.7681, 0.5434], ["O", 0.9312, 0.3651, 0.2411], ["Ta", 0.3348, 0.8349, 0.7451], ["Mg", 0.9719, 0.2151, 0.6075], ["O", 0.6437, 0.649, 0.3993], ["O", 0.5136, 0.8558, 0.417], ["O", 0.6273, 0.0576, 0.8339], ["O", 0.5182, 0.3867, 0.4085], ["O", 0.3262, 0.5703, 0.2202], ["O", 0.8139, 0.2428, 0.84], ["O", 0.3619, 0.9673, 0.2194], ["Ta", 0.5202, 0.913, 0.2609], ["O", 0.3347, 0.248, 0.4681], ["O", 0.0444, 0.9169, 0.615], ["Ta", 0.876, 0.9384, 0.5951], ["O", 0.4933, 0.8409, 0.6606], ["O", 0.679, 0.3798, 0.0492], ["O", 0.9149, 0.9163, 0.1398], ["O", 0.1335, 0.6103, 0.6353], ["Ta", 0.8813, 0.3945, 0.4022], ["O", 0.5257, 0.7619, 0.2017], ["O", 0.2883, 0.9854, 0.7154], ["O", 0.6145, 0.549, 0.178], ["O", 0.0368, 0.4353, 0.4654], ["Ta", 0.8056, 0.0747, 0.834], ["O", 0.607, 0.1697, 0.4995], ["O", 0.8003, 0.7715, 0.2528], ["O", 0.1697, 0.7989, 0.802], ["Mg", 0.9969, 0.622, 0.5129], ["O", 0.8304, 0.583, 0.1033], ["O", 0.6812, 0.7154, 0.9968], ["Mg", 0.7446, 0.1239, 0.3918], ["O", 0.5621, 0.9388, 0.0691], ["O", 0.5168, 0.5729, 0.938], ["Ta", 0.4933, 0.2737, 0.5472], ["O", 0.959, 0.3616, 0.6971], ["O", 0.1467, 0.9622, 0.0594], ["O", 0.4032, 0.1917, 0.6662], ["O", 0.315, 0.76, 0.0797], ["O", 0.1087, 0.736, 0.1724], ["O", 0.1713, 0.3131, 0.274], ["Ta", 0.9057, 0.3839, 0.8472], ["O", 0.8026, 0.0689, 0.0088], ["O", 0.8956, 0.5798, 0.366], ["O", 0.9115, 0.6772, 0.6743], ["O", 0.7165, 0.4451, 0.3365], ["O", 0.2463, 0.0062, 0.4937], ["Ta", 0.2148, 0.6139, 0.1157], ["Ta", 0.1738, 0.8563, 0.4564], ["Ta", 0.0649, 0.3293, 0.1298], ["Ta", 0.9824, 0.0309, 0.053], ["O", 0.8142, 0.9219, 0.7588], ["O", 0.3743, 0.6588, 0.7528], ["Mg", 0.5013, 0.7665, 0.0239], ["Ta", 0.3823, 0.5164, 0.85], ["O", 0.6291, 0.6293, 0.6299], ["Mg", 0.4265, 0.6723, 0.3206], ["O", 0.8632, 0.9925, 0.438], ["Mg", 0.9342, 0.8745, 0.3128], ["O", 0.1053, 0.4889, 0.125], ["O", 0.8606, 0.0965, 0.6584], ["O", 0.6905, 0.2326, 0.2439], ["Mg", 0.676, 0.0956, 0.1321], ["O", 0.2808, 0.7858, 0.3404], ["O", 0.652, 0.0116, 0.2783], ["Ta", 0.3856, 0.2551, 0.0192], ["O", 0.5332, 0.1548, 0.0472], ["O", 0.2739, 0.7733, 0.5784], ["O", 0.9985, 0.3301, 0.9746], ["O", 0.3305, 0.4586, 0.6936], ["O", 0.009, 0.1634, 0.1423], ["O", 0.123, 0.2255, 0.5151], ["Ta", 0.2991, 0.5914, 0.5972], ["O", 0.0106, 0.5338, 0.8519], ["O", 0.1228, 0.1418, 0.7088], ["O", 0.7674, 0.4977, 0.8559], ["Ta", 0.7681, 0.6202, 0.2685], ["Ta", 0.5015, 0.0202, 0.9373], ["Mg", 0.1107, 0.9819, 0.7703], ["O", 0.4507, 0.6227, 0.4963], ["O", 0.9836, 0.0389, 0.881], ["O", 0.9491, 0.7592, 0.918], ["O", 0.1112, 0.9338, 0.3102], ["O", 0.7824, 0.476, 0.5425], ["O", 0.5667, 0.4041, 0.6256], ["Ta", 0.219, 0.8738, 0.1793]]}, "run_times": ["r²SCAN and HSE06 on the channel in our DFT code, 2 runs (3 to 12 atoms): 24 to 45 s each on 16 vCPUs (AMD EPYC, Intel Xeon).", "melt, quench and vibrations of the glass with PET-MAD, 6 runs (104 atoms): 2,149 to 2,491 s each on 4 vCPUs (AMD EPYC).", "r²SCAN relaxation of the glass in our DFT code, 6 runs (104 atoms): 191 to 600 s each on 16 vCPUs (AMD EPYC, Intel Xeon).", "levels of the glass in our DFT code, once with HSE06 and twice with dielectric-dependent PBE0, 6 runs (104 atoms): 211 to 455 s each on 16 vCPUs (AMD EPYC, Intel Xeon).", "melt and quench of the film with PET-MAD, 16 runs (134 atoms): 938 to 2,247 s each on 4 vCPUs (AMD EPYC, Intel Xeon).", "relaxation of the sheet on the film with PET-MAD and D3, 16 runs (170 atoms): 313 to 1,190 s each on 4 vCPUs (AMD EPYC, Intel Xeon).", "r²SCAN+rVV10 relaxation of the stack in our DFT code, 16 runs (170 atoms): 83 to 154 s each on 16 vCPUs (AMD EPYC)."]}